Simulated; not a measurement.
{"formula": "La2Fe3", "space_group": "P-3m1", "property": "magnetic moments under pressure", "method": {"name": "r²SCAN+rVV10, from cells of slightly less and more volume with the shape and atoms relaxed, at 0 K", "program": "dft", "known_error": "In our tests of r²SCAN on three strongly magnetic metals, the net moment's fall with pressure was within 12% of the measured one in two of them, but three times too small in YFe₂, and in 29 crystals whose d ln m/d ln V was 1 or more, another meta-GGA found no magnetic order in half, and typically differed by a factor of two in the rest."}, "notes": ["The remaining notes are on the crystal's structure and ground state.", "r²SCAN puts the magnetic metals Cr, Fe and Co too low in energy beside many of their compounds, so one that has been made can seem unstable, most of all where that element is among its competing phases.", "r²SCAN+rVV10 can give a metal moments that are too large, or that the real one lacks, and can choose the wrong order."], "caution": "The crystal's structure or ground state is in some doubt; see the notes after the results.", "structure": {"cell": {"a": 4.118, "c": 7.768}, "sites": [["La", "2d", "1/3", "2/3", 0.3106], ["Fe", "1a", 0, 0, 0], ["Fe", "2d", "1/3", "2/3", 0.9362]], "relaxed_in": "r²SCAN+rVV10", "starting_structure": "a calculated one from the Alexandria database"}, "values": {"log_moment_slope_with_log_volume": 0.16, "hydrostatic_bulk_modulus_GPa": 17.8}, "ground_state": {"method": "r²SCAN+rVV10", "program": "dft", "energy_above_hull_meV_per_atom": 162, "magnetic_order": "antiferromagnetic"}, "notes_on_the_results": {"notes": ["With 2% less and more volume (steps of 0.02 in ln V), and the shape and atoms relaxed, in the same magnetic order, the pressure changes by +0.33 and −0.38 GPa, which is a bulk modulus of 17.8 GPa. Each 1% of volume changes a by −0.02% and c by 1.04%.", "The integral of the spin density's size, which is 1.97 μB per atom, changes by −0.26% when squeezed and by +0.39% when stretched, so d ln m/d ln V is 0.16.", "The remaining notes are on the crystal's structure and ground state.", "The crystal's strongest bonds, judged by their lengths, formed layers before its relaxation, and now form a three-dimensional network."]}, "run_times": {"this_property": ["r²SCAN+rVV10 relaxation in a fixed cell, 5 runs (10 atoms, 576 k-points, spin-polarised): from 13 s (2 steps) to 43 s (4 steps) on 16 vCPUs (AMD EPYC), summing to 2.2 min."]}}